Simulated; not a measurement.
{"material": "amorphous Si₅₇Ge₂₀Y₁₃B₁₀ oxide", "family": "silicate glasses and oxynitrides", "design": {"base": "Si", "second": "Ge", "second_percent": 20, "third": "B", "third_percent": 10, "fourth": "Y", "fourth_percent": 13, "nitrogen": 0}, "nominal_atomic_percent": {"B": 3.47, "Ge": 6.93, "O": 65.34, "Si": 19.76, "Y": 4.51}, "method": "One cell of this glass, which learned potentials quenched from the melt and DFT then relaxed. One cell's values scatter about the glass's. Springs kept the hot anions from pairing. So fast a quench leaves more disorder than a real glass has, and the composition may really crystallise or unmix. VASP then calculated the cells in r²SCAN+rVV10 at one k-point, without spin. A cell counts as relaxed if no force is over 0.15 eV/Å. A learned potential proposes how the ions follow a strain or a field, and directions in which it slides are pinned. That can leave one cell's modulus a fifth too high. The moduli are Voigt's averages, an upper bound. Neighbours are counted within 1.32 times the cation's usual distance to its three nearest anions, and their means are over the cations. The mean bond length averages each kind of bond's median. The formation energy is from the elements' crystals and molecules, whose runs had their own cutoff and k-meshes, with no correction. The electrons' responses are plain r²SCAN's. The spectrum is of independent electrons on a finer mesh, with the empty bands raised by HSE06's shift. Tauc's line is fitted where α is 30,000 to 200,000 per cm, and no gap is given where it ends well below the cells' lowest transitions. The index is at 633 nm, from ε∞ in a finite field, with that spectrum's dispersion.", "check_against_measurements": {"summary": "Against measurements on dense films and bulk glasses of oxides and oxynitrides, this method's mean error, and its root-mean-square error in a change, were: density 1% low and 5% (45 cases); Young's modulus 18% low and 21% (29 cases); index 1% high and 3% (34 cases); dielectric constant κ 3% low and 37% (76 cases); Tauc gap 13% low and 23% (31 cases, and 1 with no value). Over amorphous materials of all sorts, they were 1% high and 2% for 50 bond lengths, and 1% high and 13% for 53 coordination numbers. No formation energy or thermal conductivity was compared.", "properties": {"density": {"bar": "met", "least_change_taken_as_resolved": "12%"}, "Young's modulus": {"bar": "missed, with an error in a change of 21% (23% among films), against a bar of 11% and 64% for predicting no change", "least_change_taken_as_resolved": "26%"}, "refractive index": {"bar": "missed, with an error in a change of 4.1% among films, against a bar of 3.5% and 19% for predicting no change", "least_change_taken_as_resolved": "7%"}, "dielectric constant κ": {"bar": "missed, with an error in a change of 37% (45% among films), against a bar of 15% and 90% for predicting no change", "least_change_taken_as_resolved": "57%"}, "Tauc gap": {"bar": "missed, with an error in a change of 23%, against a bar of 9% and 39% for predicting no change", "least_change_taken_as_resolved": "26%"}, "mean bond length": {"bar": "missed, with an error in a change of 2.7% among films, against a bar of 2% and 22% for predicting no change", "least_change_taken_as_resolved": "4%"}, "mean coordination number": {"bar": "missed, with an error in a change of 13% (15% among films), against a bar of 10% and 69% for predicting no change", "least_change_taken_as_resolved": "17%"}}}, "atoms_in_the_cell": {"B": 3, "Ge": 7, "O": 66, "Si": 20, "Y": 5}, "density_g_per_cm3": 3.227, "youngs_modulus_gpa": 79.916, "mean_coordination": 4.371, "mean_bond_length_angstrom": 1.804, "formation_energy_ev_per_atom": -2.801, "bulk_modulus_gpa": 54.144, "shear_modulus_gpa": 31.864, "failures": [], "structure_from_the_learned_potential": {"cubic_cell_side_angstrom": 11.05, "positions_angstrom": {"B": [[10.968, 10.245, 6.205], [1.834, 2.913, 2.222], [9.062, 1.043, 10.038]], "Ge": [[8.185, 3.909, 2.784], [5.958, 2.93, 4.674], [10.614, 8.178, 4.055], [2.456, 4.388, 0.003], [10.699, 4.322, 1.047], [5.883, 7.723, 6.007], [1.202, 5.91, 8.378]], "O": [[5.341, 9.026, 0.472], [6.816, 6.691, 7.039], [2.37, 8.229, 4.718], [5.792, 6.389, 0.601], [10.42, 9.374, 5.317], [8.474, 0.792, 4.515], [8.667, 10.86, 9.486], [0.413, 8.414, 2.599], [1.869, 6.574, 6.896], [1.099, 0.098, 1.266], [9.83, 6.772, 10.975], [9.02, 7.927, 3.425], [7.826, 9.109, 0.202], [5.968, 1.838, 6.025], [2.891, 9.349, 2.205], [4.242, 4.221, 10.791], [1.173, 10.191, 6.76], [1.66, 10.662, 4.034], [2.138, 9.449, 10.821], [0.188, 6.754, 4.869], [9.082, 8.268, 9.038], [7.576, 10.934, 6.637], [4.774, 6.741, 5.151], [10.347, 9.589, 0.031], [6.939, 8.547, 4.88], [7.466, 3.908, 4.388], [10.239, 0.286, 6.568], [1.246, 7.586, 9.392], [2.423, 5.359, 9.494], [2.244, 2.092, 3.229], [1.754, 2.947, 10.284], [10.056, 1.101, 10.971], [5.236, 9.171, 6.673], [3.613, 7.388, 10.587], [1.586, 1.405, 8.257], [6.731, 4.283, 1.797], [9.527, 4.92, 2.267], [9.723, 10.984, 2.258], [3.54, 3.241, 8.314], [1.859, 1.54, 5.73], [3.4, 8.949, 8.478], [4.265, 10.089, 4.287], [5.642, 2.458, 9.754], [5.717, 1.826, 3.329], [2.85, 3.543, 1.58], [10.862, 1.519, 4.05], [4.682, 4.082, 4.989], [8.783, 2.319, 2.407], [1.108, 5.419, 0.81], [8.696, 2.298, 6.914], [6.866, 6.722, 2.921], [10.44, 5.973, 8.41], [6.551, 0.393, 0.85], [5.508, 10.656, 8.824], [8.081, 5.745, 9.093], [5.653, 4.859, 8.573], [5.965, 7.43, 9.368], [10.069, 4.009, 10.555], [3.642, 0.522, 0.81], [8.453, 2.105, 9.519], [3.584, 0.08, 7.094], [0.873, 3.964, 7.961], [0.505, 3.036, 1.91], [2.557, 5.606, 4.532], [6.904, 9.454, 2.587], [4.565, 5.535, 2.794]], "Si": [[7.461, 8.139, 3.391], [1.76, 6.816, 5.287], [2.039, 0.521, 6.976], [4.748, 3.716, 9.317], [4.466, 9.995, 7.857], [6.628, 9.882, 0.997], [1.388, 1.182, 4.235], [2.844, 9.547, 3.841], [8.957, 9.413, 10.17], [2.568, 10.447, 1.036], [9.49, 1.165, 3.288], [10.614, 10.988, 0.899], [5.97, 5.722, 2.029], [9.393, 6.71, 9.455], [4.155, 5.462, 4.372], [2.632, 8.356, 9.719], [6.579, 6.174, 8.553], [1.97, 2.933, 8.673], [8.772, 0.859, 6.179], [5.2, 7.601, 10.795]], "Y": [[6.748, 1.248, 8.227], [0.562, 7.646, 0.676], [5.12, 2.009, 1.036], [9.659, 3.664, 8.51], [6.122, 10.941, 4.772]]}}, "structure_relaxed_by_dft": {"cubic_cell_side_angstrom": 11.024, "positions_angstrom": {"B": [[10.943, 10.201, 6.209], [1.835, 2.911, 2.223], [9.034, 1.071, 10.027]], "Ge": [[8.159, 3.895, 2.784], [5.948, 2.92, 4.69], [10.589, 8.155, 4.05], [2.461, 4.396, 0.017], [10.672, 4.308, 1.032], [5.86, 7.708, 5.98], [1.201, 5.9, 8.353]], "O": [[5.324, 9.014, 0.467], [6.789, 6.668, 7.006], [2.344, 8.197, 4.682], [5.788, 6.377, 0.586], [10.386, 9.341, 5.319], [8.453, 0.765, 4.509], [8.638, 10.857, 9.474], [0.417, 8.406, 2.597], [1.891, 6.545, 6.87], [1.109, 0.117, 1.263], [9.825, 6.77, 10.946], [9.003, 7.899, 3.406], [7.814, 9.079, 0.193], [5.949, 1.825, 6.042], [2.87, 9.313, 2.167], [4.25, 4.235, 10.771], [1.178, 10.146, 6.77], [1.651, 10.629, 4.021], [2.15, 9.481, 10.742], [0.169, 6.722, 4.871], [9.067, 8.263, 8.997], [7.559, 10.887, 6.635], [4.725, 6.747, 5.129], [10.34, 9.579, 0.013], [6.928, 8.523, 4.862], [7.458, 3.904, 4.398], [10.219, 0.274, 6.573], [1.232, 7.579, 9.35], [2.422, 5.353, 9.473], [2.244, 2.09, 3.234], [1.75, 2.946, 10.283], [10.033, 1.122, 10.958], [5.237, 9.179, 6.627], [3.573, 7.383, 10.594], [1.56, 1.389, 8.265], [6.695, 4.251, 1.794], [9.49, 4.913, 2.249], [9.702, 10.939, 2.251], [3.529, 3.213, 8.314], [1.843, 1.523, 5.735], [3.422, 8.875, 8.427], [4.255, 10.042, 4.248], [5.633, 2.445, 9.747], [5.714, 1.813, 3.34], [2.857, 3.549, 1.591], [10.831, 1.51, 4.045], [4.68, 4.085, 4.988], [8.749, 2.301, 2.4], [1.102, 5.423, 0.818], [8.682, 2.29, 6.887], [6.849, 6.688, 2.92], [10.411, 5.968, 8.371], [6.566, 0.403, 0.84], [5.504, 10.603, 8.831], [8.053, 5.752, 9.077], [5.642, 4.836, 8.537], [5.914, 7.417, 9.327], [10.056, 4.016, 10.501], [3.657, 0.54, 0.822], [8.424, 2.132, 9.5], [3.581, 0.089, 7.111], [0.871, 3.955, 7.945], [0.502, 3.027, 1.908], [2.531, 5.573, 4.498], [6.887, 9.429, 2.574], [4.541, 5.529, 2.774]], "Si": [[7.445, 8.111, 3.372], [1.748, 6.783, 5.264], [2.031, 0.511, 6.985], [4.742, 3.704, 9.301], [4.468, 9.959, 7.84], [6.62, 9.861, 0.986], [1.385, 1.176, 4.231], [2.827, 9.508, 3.808], [8.944, 9.402, 10.136], [2.574, 10.439, 1.013], [9.462, 1.148, 3.28], [10.598, 10.971, 0.893], [5.948, 5.703, 2.013], [9.376, 6.706, 9.427], [4.132, 5.449, 4.351], [2.621, 8.344, 9.676], [6.554, 6.161, 8.525], [1.955, 2.919, 8.671], [8.755, 0.84, 6.17], [5.169, 7.586, 10.767]], "Y": [[6.732, 1.227, 8.23], [0.589, 7.64, 0.682], [5.137, 2.022, 1.06], [9.626, 3.67, 8.456], [6.103, 10.898, 4.776]]}}, "run_times": ["melt and quench on the learned potential PET-MAD-S 1.6 (with VASP's single points, to correct its pressure), 6 runs (101 atoms): 5,992 to 9,638 s each on 4 vCPUs (AMD EPYC).", "r²SCAN+rVV10 relaxation in VASP, 6 runs (101 atoms): 306 to 2,700 s each on 16 vCPUs (AMD EPYC).", "r²SCAN response to a field in VASP, 4 runs (101 atoms): 1,033 to 2,033 s each on 16 vCPUs (AMD EPYC, Intel Xeon).", "r²SCAN response to a field in VASP (again, by damped steps, as the Born charges had missed their sum rule), 3 runs (101 atoms): 2,103 to 2,533 s each on 16 vCPUs (AMD EPYC).", "r²SCAN+rVV10 force constants in VASP, 4 runs (101 atoms): 723 to 1,238 s each on 16 vCPUs (AMD EPYC).", "r²SCAN+rVV10 elastic constants in VASP, 6 runs (101 atoms): 1,068 to 3,556 s each on 16 vCPUs (AMD EPYC).", "HSE06 levels in VASP, 4 runs (101 atoms): 182 to 276 s each on 16 vCPUs (AMD EPYC).", "r²SCAN optical spectrum in VASP, 4 runs (101 atoms): 666 to 1,011 s each on 16 vCPUs (AMD EPYC, Intel Xeon)."]}